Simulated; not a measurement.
{"formula": "CsTl2Cu2F7", "space_group": "Immm", "property": "magnetic ground state among collinear orders", "method": {"name": "r²SCAN", "program": "dft", "known_error": "On insulators without a U in our tests, it told rightly whether a magnet has a net moment or is an antiferromagnet in 124 of 135, missed measured ordered moments by 0.4 μB on average, and gave an order to 9 of 22 that really have none. Its competing phases and elements may have used any of our builds. Put on one zero, their energies agreed within 0.13 meV per atom in nine of ten, but about one magnetic run in fifty ended in another state."}, "notes": ["The moments are spins alone, and a site's is that within a sphere whose radius is about 0.4 of its atom's shortest bond.", "A label such as F2 counts that element's sites, in the structure's order.", "The values with spin–orbit coupling rest on a further run, with no atom moved and the spins started along c. All the others leave it out."], "caution": "Some of these results are doubtful; see the notes after them.", "structure": {"cell": {"a": 3.987, "b": 4.557, "c": 21.483}, "sites": [["Cs", "2a", 0, 0, 0], ["Tl", "4i", 0, 0, 0.1839], ["Cu", "4i", 0, 0, 0.4073], ["F", "2c", 0.5, 0.5, 0], ["F", "4i", 0, 0, 0.3206], ["F", "4j", 0.5, 0, 0.1003], ["F", "4j", 0.5, 0, 0.4071]], "relaxed_in": "r²SCAN", "starting_structure": "a calculated one from the Alexandria database"}, "values": {"magnetic_order": "antiferromagnetic", "kind_of_order_is_decided_in_this_method": false, "net_moment_μB_per_formula_unit": 0.0, "site_moments_μB": {"Cu": [0.72, -0.72], "F2": [0.09, -0.09]}, "with_spin_orbit": {"sizes_of_spin_moments_μB": {"Cu": 0.72}}, "without_it_on_the_same_k_points": {"sizes_of_spin_moments_μB": {"Cu": 0.72}}, "list_of_orders": [{"order": "spins opposed in all of the Cu–Cu pairs at 4.03 Å, none at 4.23 Å and none at 7.38 Å", "energy_meV_per_magnetic_atom": -13.3}, {"order": "spins opposed in all of the Cu–Cu pairs at 4.03 Å, none at 4.23 Å and all at 7.38 Å", "energy_meV_per_magnetic_atom": -12.4}, {"order": "the ground state's order (spins opposed in all of the Cu–Cu pairs at 4.03 Å, half at 4.23 Å and half at 7.38 Å)", "energy_meV_per_magnetic_atom": -9.4}, {"order": "spins opposed in all of the Cu–Cu pairs at 4.03 Å, all at 4.23 Å and half at 7.38 Å", "energy_meV_per_magnetic_atom": -3.8}, {"order": "parallel spins", "energy_meV_per_magnetic_atom": 0}]}, "ground_state": {"method": "r²SCAN", "program": "dft", "energy_above_hull_meV_per_atom": 41}, "notes_on_the_results": {"notes": ["By their coarse meshes of k-points, the list's energies can be several meV off.", "The crystal's relaxation began in space group I4/mmm with 12 atoms in the primitive cell, and didn't keep that symmetry.", "Spins are opposed in all of the Cu–Cu pairs at 3.99 Å and in none at 4.56 Å. The pairs that F bridges at over 140° are Cu–F–Cu at 3.99 Å (180°), all opposed; and Cu–F–Cu at 4.56 Å (172°), all parallel.", "This is the lowest state found from nine collinear starts. The list's distances and energies, per Cu, are from rougher runs with fewer k-points, on the structure relaxed from parallel spins. With the two compared states relaxed and with the full k-points, this state lies 23 meV per Cu below parallel spins. The order that is lowest in the list ends 8.0 meV per Cu above this one. The list leaves out further states, from +0.6 up. In the list, the states at −13.3, −12.4 and 0 are metals.", "This order ends lower than in the list, after a relaxation that strains the crystal by up to 7.4% and shifts atoms by up to 0.09 Å.", "This order drops a symmetry axis through the Cu ions, whose partly filled d level can then take a filling of its orbitals that parallel spins may have missed. So its difference from parallel spins may not be a coupling of the spins, and the order is in doubt.", "Without a U, the gap in r²SCAN of a compound with moments on an open d shell can be several times too narrow."]}}